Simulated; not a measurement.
{"title": "I* + H* → HI(g), at two bonded surface atoms (Si–I and Ge–H) on otherwise H-covered Si(110)", "sort": "recombinative desorption", "process": "epitaxy on Si from the vapour, or its doping, pretreatment or contamination", "equation": "I* + H* → HI(g)", "surface": "H-covered Si(110): unreconstructed. Each dangling bond bears H, except at the reacting site. The site is two bonded surface atoms (Si and Ge), of which the first bears I and the second H. In the equation, * marks a group on the surface.", "series": [{"series": "recombinative desorption, as the reaction changes (crystal: Si; face: (110); cover of the other sites: H; site: two bonded surface atoms; site's atoms: Si and Ge)", "what_changes": "the reaction", "here": "I* + H* → HI(g), at two bonded surface atoms (Si–I and Ge–H)"}, {"series": "recombinative desorption, as the site's atoms change (reaction: I* + H* → HI(g); crystal: Si; face: (110); cover of the other sites: H; site: two bonded surface atoms)", "what_changes": "the site's atoms", "here": "at two bonded surface atoms (Si–I and Ge–H)"}, {"series": "recombinative desorption, as the face changes (reaction: I* + H* → HI(g); crystal: Si; cover of the other sites: H; site's atoms: Si and Ge)", "what_changes": "the face", "here": "(110), at two bonded surface atoms (Si–I and Ge–H)"}, {"series": "recombinative desorption, as the site changes (reaction: I* + H* → HI(g); crystal: Si; face: (110); cover of the other sites: H; site's atoms: Si and Ge)", "what_changes": "the site", "here": "at two bonded surface atoms (Si–I and Ge–H)"}], "method": {"slab": "The slab has 5 atomic layers, and was built at the bulk's r²SCAN+rVV10 lattice constants. Its lowest layer is held, as is the underside's ending of H. The top's reconstruction and cover were chosen, and weren't tested against others. For this record DFT relaxed all but the 24 held atoms of the slab's 84 (GeSi₅₉H₂₃I), in a periodic cell of 11.53 by 10.87 Å at 90° (1.25 nm²) that is 25 Å high. Any DFT that went into making the slab beforehand, as for its lattice constants, was done in our DFT code, another plane-wave PAW code.", "dft": "Plane-wave PAW DFT in VASP 6.6.1, with a cutoff of 500 eV, a 2×2 mesh of k-points shifted from Γ by 0.5 and 0.5 of a step, Gaussian smearing of 0.02 eV and a dipole correction. Each gas is one molecule in a box, at the same cutoff. The PAW datasets are VASP's Ge_d, H_GW, I and Si, whose projectors are applied in real space on slabs. Structures were converged on r²SCAN+rVV10's own forces, to 0.03 eV/Å unless a doubt says otherwise, by our optimiser, in which a learned potential only chooses the next point. Each energy is then a single point from a fresh start, with its total moment held at a whole number. Where a closed shell on a slab had orbitals that polarise easily, or a narrow gap, a start with opposed moments was tried too, and a triplet if that won, if the gap was narrow or, in r²SCAN+rVV10, if one atom had filled and empty levels close together. A molecule with a small gap was tried at other total moments. Other methods began from r²SCAN+rVV10's moments, and on a slab kept an open shell's total. The lowest state is given, and that search can miss a lower one. The values in HSE06-D3(BJ), rev-vdW-DF2 and RPBE are such single points on r²SCAN+rVV10's structures, and not those methods' own minima or saddles. RPBE has no dispersion term, so can put a state that dispersion binds, as it does a large adsorbed molecule, far too high. Short launches in RPBE start each run, seed its spins, and print the charges of r²SCAN+rVV10's orbitals, which they then hold still. Their energies and forces, of which VASP can warn, aren't used.", "search": "Paths were searched with the potential PET-MAD (PET-MAD-S 1.6, learned from r²SCAN without spin), with D3(BJ) added. From 3 choices of reacting atoms it relaxed 189 poses with the bonds half made, tried to climb from 3 of them to saddles, and drove the bonds from 20 other starts, and found 22 paths, repeats included. 2 of the lowest paths were then tried in DFT. The record gives one that runs downhill from the gas if there is one, and otherwise the lowest, preferring those without side reactions. Each saddle has a negative curvature in DFT, and was followed down on both sides. A lower path, or another reaction altogether, may exist.", "clusters": "A value “on a cluster” is the slab's in HSE06-D3(BJ), plus the named method's less HSE06-D3(BJ)'s on H13GeISi5, which is cut from each structure around the reacting atoms, with H on its 10 cut bonds. A gas is its own cluster. Those runs are PySCF's, all-electron and scalar-relativistic (X2C), with density fitting and no counterpoise correction. The functionals are in x2c-TZVPPall with added diffuse functions, and the VV10 and rVV10 terms are evaluated on densities that were converged without them. CCSD(T) is on restricted Hartree–Fock orbitals in x2c-TZVPPall, with a frozen core, and without the empty natural orbitals that MP2 and HSE06 hardly fill. MP2 adds those orbitals and the step to x2c-QZVPPall with diffuse functions, without extrapolating. Whatever the cluster leaves out, such as most of a molecule's binding by dispersion, stays the hybrid's. As a test of the cut, the change from r²SCAN+rVV10 to HSE06-D3(BJ) in the barrier differs by 0.05 eV between cluster and slab, or 2% of that value. In six other cases, ωB97M-V's values on a cluster lay a mean 0.07 eV (6%) from its values on the whole slab in our DFT code, mostly binding more, and 0.19 eV (25%) for one adsorption.", "zero_point_terms": "They are harmonic, from the vibrations of 10 atoms at and around the reacting bonds, with all the others held. Each is for r²SCAN+rVV10's own states, and needn't suit a method whose value is between others. DFT's are from central differences of 0.03 Å, which soften the turning of an X–H, so that a free H₂'s or HF's reads up to about 200i cm⁻¹. "}, "known_errors": ["This sort of step missed our check against measurements. Against 6 measured barriers to the desorption of H₂ from Si, Ge and diamond, and of HCl and HBr from Ge, with zero-point terms added and the lowest of our mechanisms for each, r²SCAN+rVV10 was off by 0.33 eV on average (15% of their mean size), and too high in 4. On the same structures the error was 0.34 eV (15%) in HSE06-D3(BJ), 0.43 eV (19%) in rev-vdW-DF2, 0.49 eV (21%) in RPBE. Of 8 differences over 0.3 eV between those cases, r²SCAN+rVV10 had the right sign in 8, and was off by 0.63 eV (39%) on average. Most of the references rest on desorption peaks with an assumed prefactor, and are uncertain by about 15%. The largest misses, on diamond, are each for one mechanism. These checks, and any counts of repeated searches, are from calculations in our DFT code, another code. On our DFT code's structures for 81 cases, VASP's barriers and energies differed from that code's by a mean 0.016 eV in r²SCAN+rVV10 (1.4% of their mean size), by 0.009 eV or less in HSE06-D3(BJ) and RPBE (under 1%), and by 0.031 eV in rev-vdW-DF2 (3%). In the 38 quickest of 64 cases that were repeated whole, r²SCAN+rVV10's values differed by a median 0.013 eV (1%). But three of those searches ended with another path or site, and had values up to fourfold, or 1.5 eV, apart.", "In 94 random steps of this kind, a second search with two to four times the tries found a path more than 0.1 eV lower, or one with no barrier, in 6, where barriers averaged 1.0 eV. Six slower ones hadn't ended, and neither search can find a mechanism that wasn't among its routes.", "In our DFT code, a finer k-mesh moved barriers and reaction energies by under 0.01 eV on average (under 1%), and by 0.17 eV at most.", "Energies are electronic ones, extrapolated to no smearing, with no zero-point, thermal or entropy terms and no spin–orbit coupling. They hold for this slab and coverage, and the slab's size wasn't varied for this case."], "doubts": ["Some of these results are doubtful; see the notes after them."], "reacting_bonds": {"site_and_mechanism": "the two groups join and leave", "bonds_to_form": ["I83–H84"], "bonds_to_break": ["Ge2–H84"], "pairs_that_the_search_drew_together": ["Ge2–I83"], "bonds_free_to_break_or_stay": ["Si5–I83"]}, "outcome": "One saddle was found on the path. The path's largest rise is from the surface before the step to the products apart.", "values": [{"quantity": "barrier", "definition": "The energy of the saddle less that of the surface before the step.", "eV": {"r²SCAN+rVV10": 2.46, "CCSD(T) on a cluster": 2.67, "HSE06-D3(BJ)": 2.52, "rev-vdW-DF2": 2.19, "RPBE": 1.91, "ωB97M-V on a cluster": 2.69}, "agreement": "The slab's 3 methods with dispersion span 0.33 eV, or 13% of r²SCAN+rVV10's value.", "zero_point_term_to_add_eV": {"r²SCAN+rVV10": -0.08}}, {"quantity": "reverse barrier", "definition": "The energy of the saddle less that of the path's end.", "eV": {"r²SCAN+rVV10": 0.05, "CCSD(T) on a cluster": 0.03, "HSE06-D3(BJ)": 0.06, "rev-vdW-DF2": 0.04, "RPBE": 0.02, "ωB97M-V on a cluster": -0.01}, "agreement": "The slab's 3 methods with dispersion span 0.02 eV.", "zero_point_term_to_add_eV": {"r²SCAN+rVV10": 0.0}}, {"quantity": "largest rise", "definition": "Each method's own largest rise from one state to a later one, between the reactants and the products, among the states that it calculated. In r²SCAN+rVV10 it's from the surface before the step to the products apart.", "eV": {"r²SCAN+rVV10": 2.73, "CCSD(T) on a cluster": 2.84, "HSE06-D3(BJ)": 2.85, "rev-vdW-DF2": 2.46, "RPBE": 1.91, "ωB97M-V on a cluster": 2.86}, "agreement": "The slab's 3 methods with dispersion span 0.39 eV, or 14% of r²SCAN+rVV10's value.", "zero_point_term_to_add_eV": {"r²SCAN+rVV10": -0.1}}, {"quantity": "reaction energy", "definition": "The energy of the products apart less that of the surface before the step. It's negative where the step releases energy. The surface after is the lowest of 3 relaxed forms.", "eV": {"r²SCAN+rVV10": 2.73, "CCSD(T) on a cluster": 2.84, "HSE06-D3(BJ)": 2.85, "rev-vdW-DF2": 2.46, "RPBE": 1.9, "ωB97M-V on a cluster": 2.86}, "agreement": "The slab's 3 methods with dispersion agree on the sign, and span 0.39 eV, or 14% of r²SCAN+rVV10's value. RPBE, without dispersion, has the same sign as r²SCAN+rVV10.", "zero_point_term_to_add_eV": {"r²SCAN+rVV10": -0.1}}, {"quantity": "reaction energy before anything leaves", "definition": "The energy of the path's end less that of the surface before the step.", "eV": {"r²SCAN+rVV10": 2.4, "CCSD(T) on a cluster": 2.64, "HSE06-D3(BJ)": 2.46, "rev-vdW-DF2": 2.15, "RPBE": 1.89, "ωB97M-V on a cluster": 2.7}, "agreement": "The slab's 3 methods with dispersion agree on the sign, and span 0.31 eV, or 13% of r²SCAN+rVV10's value. RPBE, without dispersion, has the same sign as r²SCAN+rVV10.", "zero_point_term_to_add_eV": {"r²SCAN+rVV10": -0.08}}, {"quantity": "desorption energy of what leaves", "definition": "The energy of the products apart less that of the path's end. It includes the surface's relaxation afterwards, and no barrier to it was searched for.", "eV": {"r²SCAN+rVV10": 0.32, "CCSD(T) on a cluster": 0.2, "HSE06-D3(BJ)": 0.4, "rev-vdW-DF2": 0.31, "RPBE": 0.01, "ωB97M-V on a cluster": 0.17}, "agreement": "The slab's 3 methods with dispersion agree on the sign, and span 0.09 eV, or 28% of r²SCAN+rVV10's value.", "zero_point_term_to_add_eV": {"r²SCAN+rVV10": -0.01}}], "rate_constants": {"about": "log₁₀ of rates in s⁻¹ over one saddle at one site, by harmonic transition-state theory. Each takes its method's energies, and r²SCAN+rVV10's quantum vibrations of the atoms that the zero-point terms cover, with those under 50 cm⁻¹ raised to that. The spread is that of the methods with dispersion. It isn't the whole error, since tunnelling, other paths, anharmonic motion and the other atoms' entropy are left out. None is given where a barrier is too low for the theory, or from a molecule that the method binds by under 3kT. They haven't been checked against measurements, and aren't rates of growth or etching.", "tables": [{"of": "From the surface before the step over the saddle. The products lie above this saddle, so the whole step can be far slower.", "rates": [{"celsius": 400, "log10_per_second": {"r²SCAN+rVV10": -4.8, "CCSD(T) on a cluster": -6.4, "HSE06-D3(BJ)": -5.2, "rev-vdW-DF2": -2.8, "RPBE": -0.7, "ωB97M-V on a cluster": -6.5}, "spread_in_decades": 3.7}, {"celsius": 600, "log10_per_second": {"r²SCAN+rVV10": -0.6, "CCSD(T) on a cluster": -1.8, "HSE06-D3(BJ)": -1.0, "rev-vdW-DF2": 0.9, "RPBE": 2.5, "ωB97M-V on a cluster": -2.0}, "spread_in_decades": 2.9}, {"celsius": 800, "log10_per_second": {"r²SCAN+rVV10": 2.0, "CCSD(T) on a cluster": 1.0, "HSE06-D3(BJ)": 1.7, "rev-vdW-DF2": 3.3, "RPBE": 4.6, "ωB97M-V on a cluster": 0.9}, "spread_in_decades": 2.4}, {"celsius": 1000, "log10_per_second": {"r²SCAN+rVV10": 3.8, "CCSD(T) on a cluster": 2.9, "HSE06-D3(BJ)": 3.6, "rev-vdW-DF2": 4.8, "RPBE": 5.9, "ωB97M-V on a cluster": 2.9}, "spread_in_decades": 1.9}]}, {"of": "Backwards from the path's end over the saddle. The molecule can desorb instead, so this doesn't rank gases by how readily they react.", "rates": [{"celsius": 400, "log10_per_second": {"r²SCAN+rVV10": 11.9, "CCSD(T) on a cluster": 12.0, "HSE06-D3(BJ)": 11.8, "rev-vdW-DF2": 12.0, "RPBE": null, "ωB97M-V on a cluster": null}}, {"celsius": 600, "log10_per_second": {"r²SCAN+rVV10": 12.0, "CCSD(T) on a cluster": null, "HSE06-D3(BJ)": 11.9, "rev-vdW-DF2": 12.0, "RPBE": null, "ωB97M-V on a cluster": null}}, {"celsius": 800, "log10_per_second": {"r²SCAN+rVV10": 12.0, "CCSD(T) on a cluster": null, "HSE06-D3(BJ)": 12.0, "rev-vdW-DF2": 12.1, "RPBE": null, "ωB97M-V on a cluster": null}}, {"celsius": 1000, "log10_per_second": {"r²SCAN+rVV10": null, "CCSD(T) on a cluster": null, "HSE06-D3(BJ)": 12.1, "rev-vdW-DF2": null, "RPBE": null, "ωB97M-V on a cluster": null}}]}]}, "notes": ["HSE06-D3(BJ)'s exact exchange is on VASP's coarser grid (PRECFOCK = Fast). "], "states": {"about": "All of these are r²SCAN+rVV10's, unless a key names another method. An atom's number is its place in the cell, and a bonded neighbour is any atom within about 1.3 times the sum of the covalent radii, which at a saddle can be a mere contact. Energies count from the surface before the step, with any arriving gas far away. An imaginary wavenumber is from DFT's curvature along a direction that the optimiser's model gave, so its size is roughly a lower limit. Stiff vibrations are the harmonic ones above 1300 cm⁻¹, of the atoms around the reacting bonds alone. A slab's gap and edges are those of the whole thin slab at its k-points, surface states and underside included, so they aren't the material's own. Those points omit Γ, so they can overstate even the slab's gap, and serve only to compare states. Where a molecule has no bound empty level, its LUMO is a state of its box. The dipole is the whole cell's, and is positive where its positive end is on top. Bader's charges are left out where their basins were doubtful, and on a slab with covalent bonds between like atoms, where their signs can mislead. Hirshfeld's are on another scale, and are usually several times smaller. ", "in_order": [{"state": "the surface before the step", "is": "a minimum", "energy_eV": 0.0, "lengths_Å": {"I83–H84": 3.98, "Ge2–H84": 1.54, "Ge2–I83": 3.85, "Si5–I83": 2.49}, "stiff_vibrations_per_cm": [2066, 2155, 2156], "bonded_neighbours_Å": {"Ge2": "H84 1.54, Si5 2.37, Si4 2.38, Si14 2.38", "Si5": "Si3 2.33, Si17 2.36, Ge2 2.37, I83 2.49", "I83": "Si5 2.49", "H84": "Ge2 1.54"}, "hirshfeld_charges_e": {"Ge2": 0.04, "Si5": 0.06, "I83": -0.01, "H84": -0.05}, "gap_eV": {"r²SCAN+rVV10": 2.06, "HSE06-D3(BJ)": 2.5}, "band_edges_from_the_vacuum_eV": {"r²SCAN+rVV10": {"highest_filled": -5.45, "lowest_empty": -3.39}, "HSE06-D3(BJ)": {"highest_filled": -5.71, "lowest_empty": -3.21}}, "dipole_e_Å": -0.11}, {"state": "the path's start", "is": "a minimum", "energy_eV": 0.0, "lengths_Å": {"I83–H84": 3.99, "Ge2–H84": 1.54, "Ge2–I83": 3.84, "Si5–I83": 2.49}}, {"state": "the saddle", "is": "a saddle", "energy_eV": 2.46, "lengths_Å": {"I83–H84": 1.68, "Ge2–H84": 2.21, "Ge2–I83": 3.84, "Si5–I83": 4.19}, "angles_deg": {"Ge2–H84–I83": 160, "Si5–I83–H84": 42}, "stiff_vibrations_per_cm": [1628, 2138, 2174], "bonded_neighbours_Å": {"Ge2": "Si5 2.35, Si4 2.43, Si14 2.49", "Si5": "Si17 2.32, Si3 2.33, Ge2 2.35", "I83": "H84 1.68", "H84": "I83 1.68"}, "hirshfeld_charges_e": {"Ge2": -0.04, "Si5": 0.11, "I83": -0.08, "H84": -0.01}, "gap_eV": {"r²SCAN+rVV10": 1.07, "HSE06-D3(BJ)": 1.48}, "dipole_e_Å": -0.36}, {"state": "the path's end", "is": "a minimum", "energy_eV": 2.4, "lengths_Å": {"I83–H84": 1.72, "Ge2–H84": 2.08, "Ge2–I83": 3.8, "Si5–I83": 5.37}, "stiff_vibrations_per_cm": [1357, 2145, 2163], "bonded_neighbours_Å": {"Ge2": "Si5 2.34, Si4 2.42, Si14 2.48", "Si5": "Si17 2.32, Si3 2.32, Ge2 2.34", "I83": "H84 1.72", "H84": "I83 1.72"}, "hirshfeld_charges_e": {"Ge2": -0.01, "Si5": 0.11, "I83": -0.12, "H84": -0.02}, "gap_eV": {"r²SCAN+rVV10": 1.0, "HSE06-D3(BJ)": 1.39}, "dipole_e_Å": -0.48}, {"state": "the surface after the step", "is": "a minimum", "stiff_vibrations_per_cm": [2129, 2156], "bonded_neighbours_Å": {"Ge2": "Si5 2.35, Si4 2.44, Si14 2.51", "Si5": "Si17 2.33, Si3 2.33, Ge2 2.35"}, "hirshfeld_charges_e": {"Ge2": -0.05, "Si5": 0.1}, "gap_eV": {"r²SCAN+rVV10": 1.12, "HSE06-D3(BJ)": 1.54}, "band_edges_from_the_vacuum_eV": {"r²SCAN+rVV10": {"highest_filled": -5.25, "lowest_empty": -4.13}, "HSE06-D3(BJ)": {"highest_filled": -5.44, "lowest_empty": -3.9}}, "dipole_e_Å": -0.06}, {"state": "the leaving gas", "is": "a molecule of HI", "lengths_Å": {"I83–H84": 1.61}, "stiff_vibrations_per_cm": [2343], "bonded_neighbours_Å": {"I83": "H84 1.61", "H84": "I83 1.61"}, "hirshfeld_charges_e": {"I83": -0.04, "H84": 0.04}, "homo_lumo_gap_eV": {"r²SCAN+rVV10": 5.61, "HSE06-D3(BJ)": 6.2}}]}, "structures": {"about": "Positions in Å of the reacting groups and the atoms that hold them, with the vacuum along +z. The slab is periodic in its plane, so two bonded atoms may be printed a cell apart. The minima and saddles are r²SCAN+rVV10's.", "the path's start": "Ge2 3.83 1.32 14.87; Si3 7.72 1.32 14.85; Si4 1.90 2.71 14.88; Si5 5.79 2.64 14.85; Si14 3.84 -0.04 12.92; Si17 5.77 4.09 13.00; I83 5.81 3.77 17.07; H84 3.85 0.43 16.13", "the saddle": "Ge2 3.75 1.13 15.25; Si3 7.65 1.34 14.83; Si4 1.92 2.69 14.88; Si5 5.59 2.37 14.48; Si14 3.89 0.04 13.02; Si17 5.74 4.11 12.95; I83 5.52 1.69 18.61; H84 4.70 1.14 17.25", "the path's end": "Ge2 3.75 1.15 15.20; Si3 7.66 1.33 14.82; Si4 1.91 2.69 14.87; Si5 5.61 2.36 14.47; Si14 3.89 0.02 13.00; Si17 5.74 4.12 12.95; I83 3.84 -0.65 18.55; H84 3.85 0.09 16.99"}, "notes_on_the_results": {"doubts": ["At the saddle none of the step's own bonds is clearly forming or breaking: each is either well beyond a bond's length or little changed by the unstable mode, in which I83 moves most. So it's either a very loose saddle or that of another motion on the way, such as a group's turning. Values that rest on it are this path's, and a better path may lie lower."]}, "run_times": ["relaxations with the learned potential PET-MAD and D3(BJ) (84 atoms): 27 s on 8 vCPUs (AMD EPYC).", "search for the step's paths with the learned potential PET-MAD and D3(BJ) (84 atoms): 1,778 s on 16 vCPUs (AMD EPYC).", "single points of a molecule or a capped cluster in HSE06-D3(BJ), ωB97M-V, r²SCAN+rVV10, in a triple-zeta basis, in PySCF, 5 runs (2 to 20 atoms): 10 to 217 s each on 8 vCPUs (Intel Xeon).", "CCSD(T) of a molecule or a capped cluster in a triple-zeta basis, with MP2 in a quadruple-zeta one, in PySCF, 4 runs (18 to 20 atoms): 305 to 1,211 s each on 16 vCPUs (AMD EPYC).", "CCSD(T) of a molecule or a capped cluster in a triple-zeta basis, with MP2 in a quadruple-zeta one, in PySCF (2 atoms): 9 s on 8 vCPUs (Intel Xeon)."]}